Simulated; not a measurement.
{"material": "amorphous La₈₀Si₂₀ oxynitride with 32% N", "family": "amorphous high-κ oxides", "design": {"base": "La", "second": "Si", "second_percent": 20, "third": null, "third_percent": 0, "fourth": null, "fourth_percent": 0, "nitrogen": 32}, "nominal_atomic_percent": {"La": 33.62, "N": 18.55, "O": 39.42, "Si": 8.41}, "method": "One cell of this glass, which learned potentials quenched from the melt and DFT then relaxed. One cell's values scatter about the glass's. Springs kept the hot anions from pairing. So fast a quench leaves more disorder than a real glass has, and the composition may really crystallise or unmix. VASP then calculated the cells in r²SCAN+rVV10 at one k-point, without spin. A cell counts as relaxed if no force is over 0.15 eV/Å. A learned potential proposes how the ions follow a strain or a field, and directions in which it slides are pinned. That can leave one cell's modulus a fifth too high. The moduli are Voigt's averages, an upper bound. Neighbours are counted within 1.32 times the cation's usual distance to its three nearest anions, and their means are over the cations. The mean bond length averages each kind of bond's median. The formation energy is from the elements' crystals and molecules, whose runs had their own cutoff and k-meshes, with no correction. The electrons' responses are plain r²SCAN's. The spectrum is of independent electrons on a finer mesh, with the empty bands raised by HSE06's shift. Tauc's line is fitted where α is 30,000 to 200,000 per cm, and no gap is given where it ends well below the cells' lowest transitions. The index is at 633 nm, from ε∞ in a finite field, with that spectrum's dispersion.", "check_against_measurements": {"summary": "Against measurements on dense films and bulk glasses of oxides and oxynitrides, this method's mean error, and its root-mean-square error in a change, were: density 1% low and 5% (45 cases); Young's modulus 18% low and 21% (29 cases); index 1% high and 3% (34 cases); dielectric constant κ 3% low and 37% (76 cases); Tauc gap 13% low and 23% (31 cases, and 1 with no value). Over amorphous materials of all sorts, they were 1% high and 2% for 50 bond lengths, and 1% high and 13% for 53 coordination numbers. No formation energy or thermal conductivity was compared.", "properties": {"density": {"bar": "met", "least_change_taken_as_resolved": "12%"}, "Young's modulus": {"bar": "missed, with an error in a change of 21% (23% among films), against a bar of 11% and 64% for predicting no change", "least_change_taken_as_resolved": "26%"}, "refractive index": {"bar": "missed, with an error in a change of 4.1% among films, against a bar of 3.5% and 19% for predicting no change", "least_change_taken_as_resolved": "7%"}, "dielectric constant κ": {"bar": "missed, with an error in a change of 37% (45% among films), against a bar of 15% and 90% for predicting no change", "least_change_taken_as_resolved": "57%"}, "Tauc gap": {"bar": "missed, with an error in a change of 23%, against a bar of 9% and 39% for predicting no change", "least_change_taken_as_resolved": "26%"}, "mean bond length": {"bar": "missed, with an error in a change of 2.7% among films, against a bar of 2% and 22% for predicting no change", "least_change_taken_as_resolved": "4%"}, "mean coordination number": {"bar": "missed, with an error in a change of 13% (15% among films), against a bar of 10% and 69% for predicting no change", "least_change_taken_as_resolved": "17%"}}}, "known_limit": "In the comparison with measurements, five of nine films with much La or Zr had a calculated κ of 1.6 to 1.8 times the measured one, though two of LaLuO₃ had a third too little. So a rise in κ that comes from adding either may not be real.", "atoms_in_the_cell": {"La": 35, "N": 19, "O": 40, "Si": 8}, "density_g_per_cm3": 5.848, "youngs_modulus_gpa": 67.458, "mean_coordination": 5.721, "mean_bond_length_angstrom": 2.396, "formation_energy_ev_per_atom": -2.846, "static_dielectric_constant": 24.481, "refractive_index": 2.242, "tauc_gap_ev": 3.255, "bulk_modulus_gpa": 71.662, "shear_modulus_gpa": 25.112, "electronic_dielectric_constant": 4.744, "hse06_gap_between_levels_at_gamma_ev": 3.263, "failures": [], "structure_from_the_learned_potential": {"cubic_cell_side_angstrom": 12.004, "positions_angstrom": {"La": [[6.114, 2.747, 10.096], [3.586, 11.045, 8.894], [1.418, 11.52, 11.704], [1.538, 4.761, 5.129], [4.277, 8.782, 11.979], [11.246, 10.868, 8.692], [5.961, 11.329, 5.788], [7.064, 5.039, 3.717], [7.004, 4.624, 7.279], [1.304, 8.577, 6.429], [1.063, 7.646, 11.547], [10.125, 5.134, 5.841], [0.878, 3.733, 0.931], [4.271, 5.237, 0.709], [7.155, 6.41, 10.024], [11.047, 6.687, 2.808], [4.307, 0.817, 0.04], [6.811, 11.028, 2.274], [7.328, 10.627, 10.425], [10.392, 10.906, 5.104], [7.998, 7.77, 1.216], [4.709, 7.405, 5.629], [9.018, 1.567, 7.51], [3.278, 5.742, 8.802], [10.405, 4.93, 9.389], [1.554, 0.121, 5.872], [3.666, 2.367, 3.475], [8.521, 4.313, 0.454], [8.802, 8.221, 7.454], [0.554, 2.549, 8.071], [10.392, 10.521, 1.338], [4.364, 2.382, 6.922], [10.283, 2.57, 3.275], [2.871, 9.786, 3.149], [9.696, 1.348, 11.128]], "N": [[2.719, 4.73, 2.694], [3.704, 3.247, 11.463], [8.363, 3.402, 5.427], [5.459, 0.052, 10.313], [2.445, 1.004, 10.158], [11.187, 0.454, 6.925], [8.896, 9.399, 2.996], [8.068, 4.028, 10.192], [8.933, 5.881, 7.855], [7.82, 2.318, 3.002], [11.401, 4.552, 3.856], [5.714, 1.95, 4.965], [2.475, 2.538, 5.518], [11.907, 4.564, 7.263], [11.439, 0.497, 3.503], [10.585, 8.436, 0.349], [0.753, 6.092, 1.266], [3.182, 7.532, 1.768], [8.851, 8.607, 9.921]], "O": [[3.902, 0.134, 6.864], [5.494, 1.101, 2.107], [5.399, 4.931, 9.038], [5.27, 10.491, 3.849], [1.373, 1.403, 1.571], [5.724, 8.492, 10.013], [8.54, 11.615, 0.425], [10.499, 3.009, 0.831], [10.502, 2.505, 9.167], [0.61, 10.114, 4.913], [2.837, 6.313, 6.497], [10.775, 9.382, 7.022], [6.472, 6.136, 0.303], [1.319, 6.967, 3.806], [6.984, 2.388, 0.369], [3.678, 10.77, 1.038], [9.327, 7.355, 4.924], [1.461, 10.53, 7.758], [9.262, 6.35, 11.317], [2.31, 9.628, 10.769], [6.952, 7.536, 3.7], [2.92, 3.325, 8.749], [1.066, 3.423, 10.534], [8.122, 0.631, 5.266], [5.653, 3.736, 2.218], [3.137, 6.609, 10.902], [3.204, 9.07, 5.31], [7.803, 9.437, 5.516], [5.925, 10.07, 7.939], [2.293, 0.179, 3.614], [11.232, 11.642, 11.164], [6.331, 7.426, 7.652], [11.339, 7.233, 9.977], [6.683, 2.314, 7.894], [8.849, 5.791, 2.299], [3.9, 8.329, 8.056], [6.503, 9.475, 0.661], [8.943, 0.026, 9.245], [5.697, 5.309, 5.49], [0.824, 10.818, 1.907]], "Si": [[2.071, 6.359, 2.423], [8.229, 8.439, 4.268], [0.897, 0.287, 2.708], [2.58, 2.718, 10.293], [7.405, 2.08, 4.723], [6.521, 2.356, 1.935], [5.453, 8.589, 8.413], [10.027, 7.804, 10.853]]}}, "structure_relaxed_by_dft": {"cubic_cell_side_angstrom": 11.938, "positions_angstrom": {"La": [[6.021, 2.721, 10.069], [3.563, 10.929, 8.843], [1.135, 11.699, 11.435], [1.522, 4.729, 5.118], [4.385, 8.672, 0.002], [11.093, 10.886, 8.59], [6.006, 11.289, 5.832], [6.899, 4.987, 3.703], [6.896, 4.673, 7.269], [1.192, 8.498, 6.409], [1.105, 7.8, 11.648], [10.028, 5.115, 5.74], [0.833, 3.759, 0.931], [4.243, 5.172, 0.635], [7.204, 6.353, 10.02], [11.016, 6.693, 2.798], [4.04, 0.585, 0.075], [6.505, 10.874, 2.206], [7.295, 10.507, 10.353], [10.274, 10.848, 5.053], [8.053, 7.697, 1.26], [4.656, 7.451, 5.545], [8.95, 1.685, 7.439], [3.234, 5.809, 8.765], [10.442, 4.886, 9.33], [1.609, 0.045, 5.804], [3.616, 2.343, 3.378], [8.476, 4.307, 0.507], [8.783, 8.151, 7.44], [0.562, 2.465, 7.968], [10.237, 10.544, 1.357], [4.325, 2.406, 6.823], [10.238, 2.516, 3.237], [2.872, 9.662, 3.171], [9.399, 1.411, 11.04]], "N": [[2.743, 4.69, 2.694], [3.692, 3.129, 11.432], [8.222, 3.438, 5.38], [5.331, 11.897, 10.374], [2.304, 1.082, 9.926], [11.122, 0.497, 6.797], [8.822, 9.336, 2.983], [8.082, 3.944, 10.144], [8.921, 5.807, 7.773], [7.769, 2.291, 2.951], [11.379, 4.51, 3.76], [5.658, 1.888, 4.863], [2.416, 2.484, 5.445], [11.786, 4.481, 7.172], [11.288, 0.37, 3.22], [10.585, 8.392, 0.417], [0.813, 6.116, 1.28], [3.236, 7.49, 1.84], [8.874, 8.522, 9.888]], "O": [[3.882, 0.149, 6.837], [5.404, 1.113, 1.963], [5.37, 4.964, 9.138], [5.3, 10.213, 4.061], [1.353, 1.375, 1.451], [5.777, 8.376, 9.953], [8.384, 11.539, 0.407], [10.447, 2.977, 0.823], [10.501, 2.439, 9.134], [0.545, 10.029, 4.824], [2.728, 6.37, 6.497], [10.708, 9.337, 6.987], [6.457, 6.08, 0.324], [1.349, 6.948, 3.826], [7.076, 2.317, 0.311], [4.246, 10.525, 1.415], [9.387, 7.395, 4.938], [1.39, 10.464, 7.797], [9.333, 6.284, 11.3], [2.515, 9.91, 10.916], [6.92, 7.47, 3.881], [2.95, 3.401, 8.683], [1.085, 3.548, 10.476], [8.119, 0.667, 5.232], [5.66, 3.712, 2.076], [3.089, 6.668, 10.868], [3.108, 9.115, 5.399], [7.887, 9.465, 5.553], [5.982, 9.988, 7.923], [2.259, 0.154, 3.504], [10.932, 11.594, 11.033], [6.296, 7.345, 7.547], [11.421, 7.236, 9.986], [6.572, 2.335, 7.851], [8.79, 5.707, 2.396], [3.893, 8.324, 8.083], [6.596, 9.275, 0.557], [8.756, 0.079, 9.097], [5.499, 5.251, 5.498], [0.934, 10.699, 1.704]], "Si": [[2.12, 6.318, 2.452], [8.216, 8.425, 4.303], [0.888, 0.203, 2.561], [2.56, 2.77, 10.205], [7.347, 2.073, 4.651], [6.507, 2.302, 1.842], [5.47, 8.507, 8.366], [10.07, 7.761, 10.837]]}}, "run_times": ["melt and quench on the learned potential PET-MAD-S 1.6 (with VASP's single points, to correct its pressure), 6 runs (100 to 102 atoms): 7,556 to 8,958 s each on 4 vCPUs (AMD EPYC).", "r²SCAN+rVV10 relaxation in VASP, 6 runs (100 to 102 atoms): 513 to 2,662 s each on 16 vCPUs (AMD EPYC, Intel Xeon).", "r²SCAN response to a field in VASP, 4 runs (100 to 102 atoms): 2,534 to 4,702 s each on 16 vCPUs (AMD EPYC, Intel Xeon).", "r²SCAN+rVV10 force constants in VASP, 4 runs (100 to 102 atoms): 1,033 to 2,000 s each on 16 vCPUs (Intel Xeon).", "r²SCAN+rVV10 elastic constants in VASP, 6 runs (100 to 102 atoms): 1,770 to 2,885 s each on 16 vCPUs (AMD EPYC, Intel Xeon).", "HSE06 levels in VASP, 4 runs (100 to 102 atoms): 316 to 801 s each on 16 vCPUs (AMD EPYC, Intel Xeon).", "r²SCAN optical spectrum in VASP, 4 runs (100 to 102 atoms): 1,614 to 2,382 s each on 16 vCPUs (AMD EPYC)."]}